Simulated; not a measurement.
{"formula": "TlAg2RhBr6", "space_group": "R-3", "property": "Bader charges", "method": {"name": "r²SCAN+rVV10, with Bader's analysis of the density", "program": "our DFT code", "known_error": "In our tests on over 100 crystals, our DFT code's and VASP's mean charges of an element differed by 0.01 e in the median, and by about 0.3 e at most, in perchlorates, where our DFT code's match a calculation with all the electrons."}, "notes": ["A Bader charge is not an oxidation state: in a salt it's usually smaller, and in an alloy it also counts how the atoms share the space.", "Our own script averages the atoms' charges, and gives any maximum of the density on a bond between two like atoms of a non-metal or metalloid to those atoms.", "The values leave out spin–orbit coupling.", "The remaining notes are on the crystal's structure and ground state.", "r²SCAN+rVV10 puts Cu's and Ag's filled d levels too high, so such a compound's gap is typically 1 to 2 eV too narrow, and can close."], "values": {"mean_charges_e": {"Tl": 0.68, "Ag": 0.5, "Rh": 0.74, "Br": -0.4}, "mean_basin_volumes_Å3": {"Tl": 31.2, "Ag": 19.4, "Rh": 14.5, "Br": 32.7}}, "structure": {"cell": {"a": 6.896, "c": 20.778}, "sites": [["Tl", "3a", 0, 0, 0], ["Ag", "6c", 0, 0, 0.1563], ["Rh", "3b", 0, 0, 0.5], ["Br", "18f", 0.028, 0.306, 0.4296]], "relaxed_in": "r²SCAN+rVV10", "starting_structure": "a calculated one from the Alexandria database"}, "ground_state": {"method": "r²SCAN+rVV10", "program": "our DFT code", "energy_above_hull_meV_per_atom": 46, "magnetic_order": "none"}, "run_times": {"this_property": ["Our DFT code, r²SCAN+rVV10 single point with Bader charges (10 atoms, 196 k-points): 10 s on 16 vCPUs (Intel Xeon)."]}}